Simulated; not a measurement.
{"material": "amorphous SiO₂/largely crystalline HfO₂ with an oxide layer of 75% U and 25% Te", "family": "dipole layers between amorphous silica and largely crystalline hafnia", "design": {"dopant": "Te", "codopant": "U", "share": 75}, "added_cations_1e14_per_cm2": {"Te": 1.81, "U": 5.44}, "method": "Learned potentials made this structure. NEP89 quenched the two films, and PET-MAD relaxed them, and then, with every mass set to 25 u, melted the middle of the stack at 5000 K, held it at 3200 K for 4.5 ps, cooled it to 1400 K in 9 ps and then to 100 K, and relaxed it. r²SCAN at 500 eV (PAW, Γ point, dipole correction) then relaxed it for up to 12 steps, towards 0.12 eV/Å. Atoms tagged 0 stayed where the potentials put them, and those tagged 2 moved as one body. The undoped stacks' and crystalline oxides' values were calculated beforehand in the DFT code, with the same PAW files. A threshold shift is the vacuum step of a blank, which is the same stack with a layer of HfO₂, less this stack's.", "check_against_measurements": "This method missed its check: for six elements, differences between mean shifts were 0.32 V off, where 0.25 was allowed and predicting no change gives 0.44. That supports a large change's direction, and not its size. The other quantities are unchecked. No measured shift was compared for Te. No measured shift was compared for U.", "limits": "There is no silicon channel, gate metal or fixed charge, and the layer was put at the interface by hand. The potentials have no explicit long-range electrostatics. PET-MAD's energies favour large dipoles more than r²SCAN's do, so it probably exaggerates differences between layers. The slab's free faces can set its gap. The melt's height is fixed by an assumed volume for each oxide, which the added thickness mostly repeats.", "note": "This is one small glass. Its step scatters from glass to glass by 0.6 to 1.2 V, depending on the layer, so only the mean of many is a prediction. A state's shares are as the DFT code divides it among the atoms, and another division would give other shares.", "zero_of_the_shifts": "The blank only adds HfO₂ to HfO₂, which should shift nothing, yet its vacuum step lies 0.26 ± 0.05 V from that of the stack with no layer, for an unknown cause. So the zero of these shifts is unsure by about that much, and those from the blank were mostly more negative than the measured ones.", "threshold_shift_of_all_cells_V": {"mean": -0.305, "standard_error": 0.071, "cells": 121, "mean_from_the_stack_with_no_layer": -0.029}, "r2SCAN": {"vacuum_step_hafnia_less_silica_eV": -1.663, "slab_gap_eV": 1.216, "highest_filled_state_shares": {"O": 0.77, "Si": 0.02, "Hf": 0.0, "Te": 0.0, "U": 0.21}, "lowest_empty_state_shares": {"O": 0.09, "Si": 0.0, "Hf": 0.0, "Te": 0.0, "U": 0.9}, "threshold_shift_V": 0.896, "largest_force_left_eV_per_angstrom": 0.111, "dopants": {"Te": {"effective_coordination_number": 3.23, "oxygen_bond_angstrom": 1.927, "share_of_its_oxygens_on_Si": 0.0, "share_of_its_oxygens_on_Hf": 1.0}, "U": {"effective_coordination_number": 3.92, "oxygen_bond_angstrom": 1.971, "share_of_its_oxygens_on_Si": 0.28, "share_of_its_oxygens_on_Hf": 0.48}}, "Si_O_Si_bridges": 42, "oxygens_on_one_Si": 12, "O_O_bonds": 0}, "structure_from_the_learned_potentials": {"cell_angstrom": [10.5, 10.5, 31.0], "elements": "O Si Si O O Si Si O O Si O O O O O O Si Si O O O O O Si O O O O O Si O O Si Si Si O O O O O Si O Si O O Si O Si O O O O O O Si Si Si O Si O Si O O O O O Si Si Si O O O O O Hf O O O O O Hf O Hf O Hf O O O O Hf O O O O O Hf O Hf Hf O Hf O O Hf Hf O O O O Hf O O Hf O O Hf Hf O Hf Hf O Hf Hf O O O Hf O O O O Hf O Hf O O Hf Hf O O O O O O O O Te U O O O O U U U U O O Te U O O O O O O O O O O O O O O", "tags": "100010010110110111110011000011111010011100101100100110011100101100100111222212212121221211222221122221211212112212211212111111212112211222111111111111111111111111111111111111", "positions_angstrom": [[9.04, 3.513, 13.322], [0.858, 0.258, 6.737], [0.683, 7.931, 6.39], [0.767, 7.976, 8.02], [4.646, 0.288, 11.155], [5.648, 7.048, 6.644], [1.409, 3.101, 6.802], [3.84, 8.099, 12.082], [6.904, 7.275, 5.592], [3.369, 1.062, 11.8], [1.01, 8.164, 12.14], [8.52, 2.298, 8.265], [3.762, 1.925, 13.077], [7.113, 0.255, 12.027], [2.857, 6.079, 8.109], [2.392, 10.324, 12.172], [3.845, 6.614, 16.131], [8.095, 10.26, 13.218], [9.016, 7.503, 11.521], [2.235, 8.792, 9.996], [10.346, 3.455, 6.544], [1.143, 9.414, 5.856], [0.3, 0.996, 15.791], [10.062, 8.707, 11.606], [4.306, 6.373, 5.988], [8.108, 4.556, 7.043], [7.948, 8.412, 7.676], [8.141, 2.042, 5.792], [6.464, 1.513, 9.792], [7.613, 2.587, 9.574], [7.942, 5.207, 11.742], [2.035, 4.684, 10.258], [4.912, 6.886, 11.691], [8.178, 8.204, 6.056], [6.179, 0.242, 10.711], [1.36, 10.481, 8.26], [1.685, 6.778, 5.862], [2.616, 1.961, 10.665], [6.417, 9.488, 9.688], [9.956, 8.862, 14.875], [8.206, 0.493, 6.345], [6.148, 6.028, 7.792], [7.882, 3.658, 12.153], [6.993, 0.261, 7.44], [2.956, 4.438, 12.837], [2.428, 8.805, 11.608], [1.627, 2.932, 8.39], [8.802, 3.104, 6.868], [10.166, 9.341, 10.102], [5.395, 8.51, 7.373], [6.852, 3.969, 9.294], [8.48, 2.739, 10.929], [4.261, 6.265, 10.35], [9.749, 0.4, 6.86], [2.838, 5.842, 6.515], [2.526, 3.206, 9.682], [7.847, 6.568, 10.934], [6.418, 7.307, 11.214], [6.639, 9.308, 8.109], [1.596, 1.596, 6.169], [9.207, 1.326, 15.786], [2.412, 4.269, 6.23], [8.68, 5.99, 14.196], [7.328, 8.947, 13.851], [9.667, 7.594, 5.866], [8.064, 9.692, 5.351], [3.332, 5.346, 9.465], [0.899, 9.18, 9.111], [7.376, 5.182, 8.361], [8.164, 6.197, 9.368], [6.336, 3.313, 12.432], [3.961, 3.843, 9.152], [4.463, 6.518, 23.838], [4.133, 8.267, 25.649], [2.984, 10.018, 25.223], [6.941, 4.768, 25.603], [1.06, 3.777, 19.765], [9.386, 8.271, 25.646], [6.984, 10.021, 23.643], [8.388, 5.002, 21.626], [0.32, 1.268, 24.116], [8.379, 1.16, 21.715], [5.577, 4.767, 24.124], [5.446, 10.369, 19.835], [2.987, 3.017, 25.22], [1.689, 4.773, 25.599], [0.595, 1.485, 21.845], [6.99, 6.512, 23.641], [8.229, 8.209, 21.417], [9.006, 8.275, 19.466], [4.46, 3.018, 23.83], [4.459, 10.02, 23.838], [9.711, 6.521, 23.833], [1.688, 1.268, 25.589], [9.385, 4.773, 25.649], [7.035, 9.877, 21.465], [10.284, 6.402, 16.067], [8.24, 6.518, 25.226], [5.575, 1.27, 24.128], [9.383, 1.264, 25.644], [8.238, 3.019, 25.231], [6.647, 4.492, 17.629], [1.735, 3.022, 23.637], [1.782, 3.306, 21.588], [8.082, 3.066, 17.889], [6.99, 3.018, 23.645], [5.59, 1.007, 22.025], [9.711, 3.022, 23.841], [7.371, 6.764, 16.352], [6.413, 6.536, 18.217], [9.704, 10.018, 23.828], [6.944, 8.268, 25.595], [0.896, 7.409, 17.438], [1.735, 10.015, 23.636], [1.739, 6.517, 23.636], [7.482, 3.188, 21.564], [6.954, 6.517, 21.489], [4.129, 1.272, 25.649], [6.582, 10.422, 17.942], [2.987, 6.517, 25.224], [3.823, 3.874, 18.462], [4.977, 3.379, 16.847], [4.689, 4.258, 20.303], [8.838, 2.953, 15.921], [0.367, 4.678, 21.937], [8.067, 10.299, 19.632], [0.326, 4.772, 24.122], [1.458, 1.777, 18.088], [1.692, 8.27, 25.593], [8.501, 0.977, 17.266], [9.868, 4.234, 17.923], [8.238, 10.017, 25.225], [6.941, 1.272, 25.604], [9.857, 5.024, 20.095], [1.797, 5.506, 17.774], [4.131, 4.764, 25.644], [0.324, 8.272, 24.118], [5.573, 8.269, 24.124], [5.657, 0.691, 14.544], [0.137, 6.871, 19.36], [3.244, 4.567, 21.535], [4.773, 7.638, 15.122], [8.73, 3.207, 19.856], [5.782, 8.321, 21.976], [8.45, 0.779, 14.447], [5.549, 6.079, 20.006], [4.057, 0.373, 21.044], [4.522, 3.919, 13.537], [9.575, 8.431, 17.518], [4.614, 10.232, 16.986], [2.401, 7.28, 16.086], [8.149, 6.312, 19.552], [1.578, 3.661, 17.741], [5.228, 9.521, 14.928], [2.34, 0.399, 16.509], [8.59, 7.946, 15.549], [5.927, 4.684, 22.049], [0.933, 3.87, 15.446], [9.881, 0.853, 20.413], [9.883, 4.715, 14.808], [1.649, 9.393, 17.561], [3.998, 5.046, 15.732], [6.17, 2.944, 20.162], [4.599, 6.818, 17.541], [6.967, 8.395, 18.686], [3.051, 10.039, 14.913], [9.498, 9.894, 12.518], [3.259, 2.279, 16.289], [5.122, 5.917, 12.945], [5.742, 3.367, 14.944], [10.396, 9.545, 20.508], [6.985, 9.425, 16.282], [6.209, 1.951, 17.591], [3.43, 2.084, 20.636]]}, "structure_after_r2SCAN": {"cell_angstrom": [10.5, 10.5, 31.0], "elements": "O Si Si O O Si Si O O Si O O O O O O Si Si O O O O O Si O O O O O Si O O Si Si Si O O O O O Si O Si O O Si O Si O O O O O O Si Si Si O Si O Si O O O O O Si Si Si O O O O O Hf O O O O O Hf O Hf O Hf O O O O Hf O O O O O Hf O Hf Hf O Hf O O Hf Hf O O O O Hf O O Hf O O Hf Hf O Hf Hf O Hf Hf O O O Hf O O O O Hf O Hf O O Hf Hf O O O O O O O O Te U O O O O U U U U O O Te U O O O O O O O O O O O O O O", "tags": "100010010110110111110011000011111010011100101100100110011100101100100111222212212121221211222221122221211212112212211212111111212112211222111111111111111111111111111111111111", "positions_angstrom": [[9.066, 3.296, 13.366], [0.858, 0.258, 6.737], [0.683, 7.931, 6.39], [0.767, 7.976, 8.02], [4.514, 0.322, 10.906], [5.648, 7.048, 6.644], [1.409, 3.101, 6.802], [3.845, 8.12, 12.189], [6.904, 7.275, 5.592], [3.323, 1.072, 11.712], [0.982, 8.219, 12.214], [8.52, 2.298, 8.265], [3.867, 1.944, 12.929], [6.846, 0.042, 12.126], [2.857, 6.079, 8.109], [2.417, 10.332, 12.225], [3.283, 6.191, 16.302], [7.779, 9.92, 13.3], [9.053, 7.419, 11.489], [2.221, 8.783, 10.04], [10.346, 3.455, 6.544], [1.143, 9.414, 5.856], [-0.146, 0.588, 15.975], [10.013, 8.682, 11.646], [4.306, 6.373, 5.988], [8.108, 4.556, 7.043], [7.948, 8.412, 7.676], [8.141, 2.042, 5.792], [6.529, 1.481, 9.873], [7.626, 2.587, 9.58], [8.036, 5.156, 11.811], [1.892, 4.737, 10.234], [4.896, 6.867, 11.731], [8.178, 8.204, 6.056], [6.099, 0.189, 10.699], [1.36, 10.481, 8.26], [1.685, 6.778, 5.862], [2.431, 1.992, 10.71], [6.412, 9.448, 9.691], [9.448, 8.358, 15.02], [8.206, 0.493, 6.345], [6.148, 6.028, 7.792], [7.935, 3.604, 12.194], [6.993, 0.261, 7.44], [3.003, 4.385, 12.793], [2.41, 8.813, 11.652], [1.627, 2.932, 8.39], [8.802, 3.104, 6.868], [10.19, 9.369, 10.164], [5.395, 8.51, 7.373], [6.852, 3.969, 9.294], [8.493, 2.731, 10.937], [4.12, 6.322, 10.43], [9.749, 0.4, 6.86], [2.838, 5.842, 6.515], [2.424, 3.248, 9.731], [7.87, 6.488, 10.949], [6.411, 7.189, 11.199], [6.639, 9.308, 8.109], [1.596, 1.596, 6.169], [8.763, 0.925, 15.936], [2.412, 4.269, 6.23], [8.133, 5.486, 14.487], [6.965, 8.607, 13.901], [9.667, 7.594, 5.866], [8.064, 9.692, 5.351], [3.24, 5.382, 9.511], [0.899, 9.18, 9.111], [7.376, 5.182, 8.361], [8.183, 6.152, 9.382], [6.413, 3.31, 12.624], [3.9, 3.873, 9.312], [3.723, 6.052, 24.033], [3.393, 7.801, 25.844], [2.245, 9.552, 25.418], [6.202, 4.302, 25.798], [0.351, 3.227, 19.966], [8.646, 7.805, 25.841], [6.245, 9.555, 23.838], [7.704, 4.574, 21.823], [-0.419, 0.802, 24.312], [7.67, 0.73, 21.889], [4.838, 4.301, 24.32], [4.748, 9.908, 19.97], [2.248, 2.551, 25.416], [0.95, 4.307, 25.794], [-0.136, 1.017, 22.048], [6.251, 6.046, 23.836], [7.523, 7.779, 21.564], [8.354, 7.844, 19.627], [3.721, 2.552, 24.025], [3.719, 9.554, 24.034], [8.972, 6.055, 24.028], [0.948, 0.802, 25.784], [8.646, 4.307, 25.844], [6.332, 9.431, 21.655], [9.672, 5.999, 16.37], [7.501, 6.052, 25.421], [4.836, 0.804, 24.323], [8.644, 0.798, 25.84], [7.499, 2.553, 25.426], [6.123, 4.065, 17.76], [0.995, 2.556, 23.832], [1.109, 2.822, 21.802], [7.568, 2.634, 17.989], [6.251, 2.552, 23.84], [4.826, 0.482, 22.208], [8.971, 2.556, 24.036], [6.748, 6.427, 16.494], [5.817, 6.078, 18.376], [8.965, 9.552, 24.023], [6.204, 7.802, 25.79], [0.34, 6.993, 17.691], [0.995, 9.549, 23.831], [1.0, 6.051, 23.832], [6.795, 2.761, 21.769], [6.258, 6.082, 21.689], [3.39, 0.806, 25.844], [5.963, 9.984, 18.099], [2.248, 6.051, 25.419], [3.255, 3.415, 18.576], [4.491, 2.953, 16.923], [4.03, 3.818, 20.484], [8.409, 2.557, 16.007], [-0.315, 4.208, 22.116], [7.373, 9.883, 19.799], [-0.414, 4.306, 24.317], [1.042, 1.314, 18.284], [0.952, 7.804, 25.788], [8.021, 0.603, 17.397], [9.354, 3.778, 18.055], [7.499, 9.551, 25.42], [6.202, 0.806, 25.799], [9.194, 4.594, 20.313], [1.238, 5.095, 18.18], [3.392, 4.298, 25.839], [-0.415, 7.806, 24.313], [4.834, 7.803, 24.32], [5.094, 0.248, 14.544], [-0.508, 6.447, 19.567], [2.548, 4.099, 21.679], [4.151, 7.258, 15.301], [8.022, 2.832, 19.99], [5.084, 7.866, 22.151], [8.04, 0.376, 14.6], [4.924, 5.615, 20.155], [3.348, -0.14, 21.18], [4.528, 3.856, 13.573], [9.031, 8.065, 17.696], [4.035, 9.828, 17.082], [1.772, 6.689, 16.263], [7.514, 5.878, 19.719], [1.057, 3.242, 18.013], [4.668, 9.1, 14.973], [1.869, -0.009, 16.676], [8.015, 7.56, 15.706], [5.227, 4.251, 22.234], [0.55, 3.54, 15.741], [9.186, 0.428, 20.601], [9.477, 4.35, 15.078], [1.189, 8.936, 17.681], [3.605, 4.659, 15.841], [5.444, 2.449, 20.433], [3.995, 6.415, 17.728], [6.372, 7.956, 18.771], [2.53, 9.615, 15.023], [9.24, 9.691, 12.635], [2.77, 1.803, 16.421], [5.107, 5.89, 12.986], [5.409, 2.972, 15.136], [9.693, 9.128, 20.683], [6.388, 9.075, 16.369], [5.684, 1.524, 17.762], [2.697, 1.571, 20.832]]}, "run_times": ["melt and quench of 2 cells with the learned potential PET-MAD, 64 runs (174 atoms): 2,227 to 6,177 s each on 4 vCPUs (AMD EPYC, Intel Xeon).", "r²SCAN relaxation, 127 runs (174 atoms): 573 to 6,241 s each on 16 vCPUs (AMD EPYC, Intel Xeon).", "HSE06 single point, 4 runs (174 atoms): 844 to 1,177 s each on 16 vCPUs (AMD EPYC)."]}